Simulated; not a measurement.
{"formula": "Rh2CuB", "space_group": "Cmcm", "property": "optical response and colour of a metal", "method": {"name": "r²SCAN", "program": "dft", "known_error": "In our tests on 21 metals, its reflectance near 633 nm missed the measured one by 4 percentage points in the median, but by 19 to 28 in copper, TiN and AuAl₂, and in an earlier test by 38 in VN."}, "notes": ["The spectrum is that of independent particles, without local fields or spin–orbit coupling. The free electrons' damping isn't calculated, but taken as 0.1 eV. The transitions between bands are smeared by 0.1 eV, and their lifetimes, which would smooth peaks and dips, are left out.", "A reflectance is a flat surface's at normal incidence, and the colour is that of its mirror reflection in daylight. They and ε are means over polarisations. The film is free-standing and has that mean ε, and the sunlight is AM1.5G. The sphere is far smaller than the wavelength, and a value for a range is a mean over photon energy. The dip is the lowest clear local minimum from 390 to 750 nm, and its place is only rough.", "r²SCAN puts the filled d bands of Cu too high, so any transitions from them begin too low, in a true metal by some tenths of an eV.", "The lowest plasmon is taken as the first energy at which ε₁ rises through zero with an ε₂ under 2, or under 5 if that zero is sharp. The strongest peak of energy loss can lie far higher. Over 8 eV ε₁ often grazes zero, so the plasmon can be many eV wide, and another zero could have counted. Its energy hasn't been tested against measurement."], "structure": {"cell": {"a": 2.871, "b": 11.455, "c": 5.616}, "sites": [["Rh", "8f", 0, 0.1476, 0.0053], ["Cu", "4c", 0, 0.4991, 0.25], ["B", "4c", 0, 0.2919, 0.25]], "relaxed_in": "r²SCAN", "starting_structure": "a calculated one from the Alexandria database"}, "values": {"unscreened_plasma_energy_of_free_electrons_eV": 4.64, "least_unscreened_plasma_energy_over_polarisations_eV": 3.45, "polarisation_of_plasmon_and_onset": "along a", "lowest_plasmon_eV": 22.92, "interband_onset_eV": null, "reflectance_percent": {"450 nm": 55, "550 nm": 57, "633 nm": 54, "650 nm": 53}, "permittivity_at_633_nm": {"ε1": 5.0, "ε2": 23}, "dip_in_reflectance": {"wavelength_nm": 720, "reflectance_percent": 51}, "interband_ε2": {"0.5 eV": 61, "0.75 eV": 43, "1 eV": 38, "1.25 eV": 27, "1.5 eV": 20, "2 eV": 23, "3 eV": 15, "5 eV": 6.7}, "colour_CIELAB": {"L*": 80, "a*": -2, "b*": 2, "C*": 2}, "sunlight_absorbed_by_an_opaque_piece_percent": 40, "daylight_through_a_10_nm_film_percent": 19, "width_of_hyperbolic_range_eV": 0.0, "absorption_of_a_small_sphere_in_water_um2_per_um3": {"400 to 700 nm": 14, "700 to 1350 nm": 5.8}, "mean_interband_ε2_from_800_to_2500_nm": 35}, "ground_state": {"method": "r²SCAN", "program": "dft", "energy_above_hull_meV_per_atom": 0, "magnetic_order": "none"}, "notes_on_the_results": {"notes": ["The free electrons' plasma energy is 4.64 eV (5.5 along a, 3.5 along b and 4.7 along c). The plasmon is given for light polarised along a, where the crystal conducts best. That polarisation's ε₁ first rises through zero at 1.66 eV, but with an ε₂ of 20 that is too damped to count as a plasmon. The lowest zero that is sharp, or has little loss, is the plasmon at 22.92 eV.", "Up to 8 eV, the mean ε₂ of the transitions between bands has a local peak of 25 at 2.1 eV. For light polarised along a, the ε₂ of the transitions between bands is already over 1 at 0.3 eV, the lowest energy that is looked at, so no onset is given. A clear window, in which it stays under 1 just above the plasmon, is looked for only where the plasmon lies under 5 eV.", "At 633 nm, by axis, ε is 1.6 + 23i along a, −0.45 + 20i along b and 14 + 25i along c. Depending on the polarisation, it reflects 55% along a, 54% along b and 52% along c, a contrast of 2 points by the unrounded values.", "The absorption of a small sphere of it in water has no strong, clear peak between 0.5 and 5 eV, but rises to 63 μm² per μm³ by 5 eV. The sphere's plasmon needs ε₁ near −3.5 and a small ε₂.", "From 5.77 eV to 7.32 eV, ε₁ is negative for one polarisation and positive for another, and that is the widest of several such stretches. But to count as hyperbolic it has to be larger in size than ε₂ in both, and no such range is 0.05 eV wide. Within that stretch it comes nearest at 6.68 eV, where ε is 0.75 + 5.2i along a, −0.84 + 5.8i along b and −0.64 + 5.9i along c."]}, "run_times": {"this_property": ["r²SCAN single point with independent-particle optics (8 atoms, 600 k-points, 300-point k-mesh for the optics, 109 bands, k·p interpolation between the k-points): 85 s on 4 vCPUs (AMD EPYC)."]}}